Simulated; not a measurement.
{"formula": "Ca2NF", "space_group": "R-3m", "property": "orbital make-up of the electronic states", "method": {"name": "r²SCAN, with Löwdin's projections of the states", "program": "our DFT code", "known_error": "In our tests on 61 crystals, our DFT code and VASP agreed within 0.05 eV on a centre and 1 point on a share nine times in ten, but another choice of orbitals often changes a share by 10 to 60% of itself, and typically moves a centre by 0.1 eV, or by 0.3 for an early metal's d and 0.7 for a metal's p."}, "notes": ["Our DFT code projects the states on free atoms' orbitals, made orthogonal by Löwdin's method, and our own script averages over energy, so counts and shares are approximate.", "A shell's centre is the mean energy of the middle 80% of its filled states, over all its element's atoms, and its marks are the means around their 10% and 90% points. Its count includes its share of the bonds, so a formally empty shell has one too.", "What a shell has below the lowest energy that is counted, as in the 2s bands of N, O and F, is left out, so its count can be short.", "Energies are from the valence-band top, and states are counted down to −12 eV. A shell may have gaps between its marks, so its centre is a mean and needn't be a level. Weight in a distant band can pull a mark far out, and the centre too.", "The shares of the highest filled and the lowest empty state are means over any states that are degenerate with them. Those within 0.3 eV can differ, since a flatter band nearby can outweigh that state.", "The empty d shell of Ca is projected on for the shares, and not for the counts.", "The d shell of Ca is wide enough to take in part of the neighbours' states, so its weight in the filled states can be too high.", "The remaining notes are on the crystal's structure and ground state.", "The gap in r²SCAN is typically 20 to 30% too narrow, by our tests."], "caution": "Some of these results are doubtful; see the notes after them.", "structure": {"cell": {"a": 3.519, "c": 17.109}, "sites": [["Ca", "6c", 0, 0, 0.2603], ["N", "3a", 0, 0, 0], ["F", "3b", 0, 0, 0.5]], "relaxed_in": "r²SCAN", "starting_structure": "a calculated one from the Materials Project"}, "values": {"filled_shells": {"N 2p": {"electrons_per_atom": 4.9, "centre_eV": -0.5, "lower_mark_eV": -1.1, "upper_mark_eV": -0.1}, "F 2p": {"electrons_per_atom": 5.8, "centre_eV": -6.28, "lower_mark_eV": -6.6, "upper_mark_eV": -6.1}}, "shares_within_0.3_eV_of_the_valence_band_top_percent": {"N 2p": 75, "Ca 3d": 22, "the rest": 3}, "shares_within_0.3_eV_of_the_conduction_band_bottom_percent": {"Ca 3d": 14, "N 2p": 2, "F 2p": 1, "the rest": 83}, "shares_of_the_highest_filled_state_percent": {"N 2p": 74, "Ca 3d": 24, "F 2p": 1, "the rest": 1}, "shares_of_the_lowest_empty_state_percent": {"Ca 3d": 4, "the rest": 96}}, "ground_state": {"method": "r²SCAN", "program": "our DFT code", "energy_above_hull_meV_per_atom": 0, "magnetic_order": "none"}, "notes_on_the_results": {"notes": ["The rest of the states lies in shells that aren't named, such as most elements' outer s, or in no orbital, as between the atoms. At the conduction-band bottom it is so large that the named shells are a poor description. Most metals' empty p shells aren't projected on, so their neighbours' counts and shares take in part of that weight."]}, "run_times": {"this_property": ["Our DFT code, r²SCAN single point with density of states, 2 runs (4 atoms, 8×8×8 k-mesh, 18×18×18 k-mesh for the density of states): 9 s each on 4 vCPUs (AMD EPYC).", "Of these, the runs added for the analysis of the shells (methods run: r²SCAN) used 36 vCPU-seconds.", "Of these, the runs added for the analysis of the band edges (methods run: r²SCAN) used 36 vCPU-seconds.", "A calculation may also rest on runs that weren't added for it."]}}